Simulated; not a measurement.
{"series": "the step H in the O vacancy + H on a nearby anion → the vacancy + H₂, in a cell of charge +2, at the O vacancy of amorphous In₃GaZn₂O₈ in a stack of amorphous HfO₂ on amorphous In₃GaZn₂O₈, by its depth at interface 1, amorphous In₃GaZn₂O₈ under amorphous HfO₂", "what_changes": "its depth, and with it the local bonds and strain, which differ from site to site", "about": "These values are gathered from the members' own records, and the series may have further members that aren't given here. A pair of members is compared in the methods that have both. The methods disagree on it if two put it in opposite orders, each by more than any stated margin, and it's otherwise too close to tell if one is within that margin. Signs are counted likewise. A percentage is null where the mean size is within the margin. Agreement between methods doesn't show that they're right.", "quantities": [{"quantity": "the barrier from the start, in eV", "methods_and_checks": ["Plane-wave PAW DFT, with waves that fade out about a cutoff of 510 eV and end at 561, the one k-point (¼, ¼, ¼) and 0.01 eV of Gaussian smearing. A learned potential proposed each route, and r²SCAN and HSE06 each relaxed its ends and its elastic band, unless a member's note says otherwise. The other hybrids are single points on HSE06's path, and the other functionals on r²SCAN's. Each member has its own lowest route, so the partner atoms can differ, as well as what the series changes. A route has a start and an end. Each is this route's own local minimum, with the reactants or the products side by side, and their lowest form can lie well under it. Against 10 measured activation energies of H₂'s reaction with dangling bonds and of the H's loss, with zero-point terms, HSE06 was 0.35 eV off on average (16% of their size). That missed our marks, but beat predicting no change between like cases. The others' mean misses were: HISS 0.36 eV (17%), r²SCAN 0.39 eV (18%). At the Si and Ge of a channel, its barriers counted from H₂ in the gas were on average 0.33 eV too low (21%), and its energies to free an H atom 0.48 eV too high (18%). Some of the measured barriers count from H₂ dissolved in the oxide, which could move that first error by 0.1 eV (6%) either way. Those are all in Si, SiGe, SiC or SiO₂, and no other material's, passivant's or step's energy was checked."], "members": [{"member": "at a depth of 0.5 Å (O257, which was bonded to one Ga, one Hf and one Zn)", "note": "In r²SCAN another route's start, with the reactants placed otherwise, lies 0.70 eV under this one's, so the barrier from there is that much higher.", "HSE06": 0.89, "HISS": 0.98, "r²SCAN": 0.78}, {"member": "at a depth of 1.2 Å (O213, which was bonded to two In and one Hf)", "note": "In HSE06 and r²SCAN the end's H₂ is stretched, so it is bound to the site and not free. In HSE06 the end lies under 0.03 eV below the top, and so is hardly a minimum. The two paths differ in whether Zn42–O218 changes, so some of the functionals' spread may come from that.", "HSE06": 2.57, "HISS": 2.74, "r²SCAN": 2.41}, {"member": "at a depth of 2.9 Å (O227, which was bonded to two Ga and two In)", "note": "In r²SCAN the program warned that an end may lie above its minimum, which would make the barrier from it too low. In r²SCAN the path passes a well of at least 0.23 eV, so it is more than one step, and only one of its tops was climbed. The two paths differ in whether Hf170–O229 and In34–O95 change, so some of the functionals' spread may come from that.", "HSE06": 0.81, "HISS": 0.91, "r²SCAN": 0.74}, {"member": "at a depth of 6.4 Å (O65, which was bonded to two In, one Ga and one Zn)", "note": "In r²SCAN the program warned that an end may lie above its minimum, which would make the barrier from it too low. In r²SCAN another route's start, with the reactants placed otherwise, lies 0.14 eV under this one's, so the barrier from there is that much higher. The two paths differ in whether In29–O209 changes, so some of the functionals' spread may come from that.", "HSE06": 1.31, "HISS": 1.21, "r²SCAN": 1.33}], "agreement": {"margin": 0.05, "all methods": {"on_each_member's_sign": {"agree": 4, "disagree": 0}, "on_each_pair's_order": {"agree": 5, "disagree": 0, "too_close_to_tell": 1}}, "HISS against HSE06": {"on_each_member's_sign": {"agree": 4, "disagree": 0}, "on_each_pair's_order": {"agree": 6, "disagree": 0}, "mean_difference": 0.065, "mean_absolute_difference_as_percent_of_the_mean_size": 8.2, "mean_absolute_difference_in_changes_between_members_as_percent_of_their_mean_size": 14.4}, "r²SCAN against HSE06": {"on_each_member's_sign": {"agree": 4, "disagree": 0}, "on_each_pair's_order": {"agree": 5, "disagree": 0, "too_close_to_tell": 1}, "mean_difference": -0.08, "mean_absolute_difference_as_percent_of_the_mean_size": 6.5, "mean_absolute_difference_in_changes_between_members_as_percent_of_their_mean_size": 10.2}}}, {"quantity": "the reverse barrier, in eV", "methods_and_checks": ["Plane-wave PAW DFT, with waves that fade out about a cutoff of 510 eV and end at 561, the one k-point (¼, ¼, ¼) and 0.01 eV of Gaussian smearing. A learned potential proposed each route, and r²SCAN and HSE06 each relaxed its ends and its elastic band, unless a member's note says otherwise. The other hybrids are single points on HSE06's path, and the other functionals on r²SCAN's. Each member has its own lowest route, so the partner atoms can differ, as well as what the series changes. A route has a start and an end. Each is this route's own local minimum, with the reactants or the products side by side, and their lowest form can lie well under it. Against 10 measured activation energies of H₂'s reaction with dangling bonds and of the H's loss, with zero-point terms, HSE06 was 0.35 eV off on average (16% of their size). That missed our marks, but beat predicting no change between like cases. The others' mean misses were: HISS 0.36 eV (17%), r²SCAN 0.39 eV (18%). At the Si and Ge of a channel, its barriers counted from H₂ in the gas were on average 0.33 eV too low (21%), and its energies to free an H atom 0.48 eV too high (18%). Some of the measured barriers count from H₂ dissolved in the oxide, which could move that first error by 0.1 eV (6%) either way. Those are all in Si, SiGe, SiC or SiO₂, and no other material's, passivant's or step's energy was checked."], "members": [{"member": "at a depth of 0.5 Å (O257, which was bonded to one Ga, one Hf and one Zn)", "note": "In r²SCAN another route's start, with the reactants placed otherwise, lies 0.70 eV under this one's, so the barrier from there is that much higher.", "HSE06": 0.13, "HISS": 0.18, "r²SCAN": 0.12}, {"member": "at a depth of 1.2 Å (O213, which was bonded to two In and one Hf)", "note": "In HSE06 and r²SCAN the end's H₂ is stretched, so it is bound to the site and not free. In HSE06 the end lies under 0.03 eV below the top, and so is hardly a minimum. The two paths differ in whether Zn42–O218 changes, so some of the functionals' spread may come from that.", "HSE06": 0.03, "HISS": 0.04, "r²SCAN": 0.04}, {"member": "at a depth of 2.9 Å (O227, which was bonded to two Ga and two In)", "note": "In r²SCAN the program warned that an end may lie above its minimum, which would make the barrier from it too low. In r²SCAN the path passes a well of at least 0.23 eV, so it is more than one step, and only one of its tops was climbed. The two paths differ in whether Hf170–O229 and In34–O95 change, so some of the functionals' spread may come from that.", "HSE06": 0.5, "HISS": 0.58, "r²SCAN": 0.51}, {"member": "at a depth of 6.4 Å (O65, which was bonded to two In, one Ga and one Zn)", "note": "In r²SCAN the program warned that an end may lie above its minimum, which would make the barrier from it too low. In r²SCAN another route's start, with the reactants placed otherwise, lies 0.14 eV under this one's, so the barrier from there is that much higher. The two paths differ in whether In29–O209 changes, so some of the functionals' spread may come from that.", "HSE06": 0.78, "HISS": 0.9, "r²SCAN": 0.74}], "agreement": {"margin": 0.05, "all methods": {"on_each_member's_sign": {"agree": 3, "disagree": 0, "too_close_to_tell": 1}, "on_each_pair's_order": {"agree": 6, "disagree": 0}}, "HISS against HSE06": {"on_each_member's_sign": {"agree": 3, "disagree": 0, "too_close_to_tell": 1}, "on_each_pair's_order": {"agree": 6, "disagree": 0}, "mean_difference": 0.065, "mean_absolute_difference_as_percent_of_the_mean_size": 18.1, "mean_absolute_difference_in_changes_between_members_as_percent_of_their_mean_size": 13.7}, "r²SCAN against HSE06": {"on_each_member's_sign": {"agree": 3, "disagree": 0, "too_close_to_tell": 1}, "on_each_pair's_order": {"agree": 6, "disagree": 0}, "mean_difference": -0.0075, "mean_absolute_difference_as_percent_of_the_mean_size": 4.9, "mean_absolute_difference_in_changes_between_members_as_percent_of_their_mean_size": 6.5}}}, {"quantity": "the reaction energy, in eV", "methods_and_checks": ["Plane-wave PAW DFT, with waves that fade out about a cutoff of 510 eV and end at 561, the one k-point (¼, ¼, ¼) and 0.01 eV of Gaussian smearing. A learned potential proposed each route, and r²SCAN and HSE06 each relaxed its ends and its elastic band, unless a member's note says otherwise. The other hybrids are single points on HSE06's path, and the other functionals on r²SCAN's. Each member has its own lowest route, so the partner atoms can differ, as well as what the series changes. A route has a start and an end. Each is this route's own local minimum, with the reactants or the products side by side, and their lowest form can lie well under it. Against 10 measured activation energies of H₂'s reaction with dangling bonds and of the H's loss, with zero-point terms, HSE06 was 0.35 eV off on average (16% of their size). That missed our marks, but beat predicting no change between like cases. The others' mean misses were: HISS 0.36 eV (17%), r²SCAN 0.39 eV (18%). At the Si and Ge of a channel, its barriers counted from H₂ in the gas were on average 0.33 eV too low (21%), and its energies to free an H atom 0.48 eV too high (18%). Some of the measured barriers count from H₂ dissolved in the oxide, which could move that first error by 0.1 eV (6%) either way. Those are all in Si, SiGe, SiC or SiO₂, and no other material's, passivant's or step's energy was checked."], "members": [{"member": "at a depth of 0.5 Å (O257, which was bonded to one Ga, one Hf and one Zn)", "note": "In r²SCAN another route's start, with the reactants placed otherwise, lies 0.70 eV under this one's, so the barrier from there is that much higher.", "HSE06": 0.76, "HISS": 0.8, "r²SCAN": 0.67}, {"member": "at a depth of 1.2 Å (O213, which was bonded to two In and one Hf)", "note": "In HSE06 and r²SCAN the end's H₂ is stretched, so it is bound to the site and not free. In HSE06 the end lies under 0.03 eV below the top, and so is hardly a minimum. The two paths differ in whether Zn42–O218 changes, so some of the functionals' spread may come from that.", "HSE06": 2.54, "HISS": 2.7, "r²SCAN": 2.37}, {"member": "at a depth of 2.9 Å (O227, which was bonded to two Ga and two In)", "note": "In r²SCAN the program warned that an end may lie above its minimum, which would make the barrier from it too low. In r²SCAN the path passes a well of at least 0.23 eV, so it is more than one step, and only one of its tops was climbed. The two paths differ in whether Hf170–O229 and In34–O95 change, so some of the functionals' spread may come from that.", "HSE06": 0.32, "HISS": 0.33, "r²SCAN": 0.23}, {"member": "at a depth of 6.4 Å (O65, which was bonded to two In, one Ga and one Zn)", "note": "In r²SCAN the program warned that an end may lie above its minimum, which would make the barrier from it too low. In r²SCAN another route's start, with the reactants placed otherwise, lies 0.14 eV under this one's, so the barrier from there is that much higher. The two paths differ in whether In29–O209 changes, so some of the functionals' spread may come from that.", "HSE06": 0.53, "HISS": 0.31, "r²SCAN": 0.59}], "agreement": {"margin": 0.05, "all methods": {"on_each_member's_sign": {"agree": 4, "disagree": 0}, "on_each_pair's_order": {"agree": 5, "disagree": 0, "too_close_to_tell": 1}}, "HISS against HSE06": {"on_each_member's_sign": {"agree": 4, "disagree": 0}, "on_each_pair's_order": {"agree": 5, "disagree": 0, "too_close_to_tell": 1}, "mean_difference": -0.0025, "mean_absolute_difference_as_percent_of_the_mean_size": 10.4, "mean_absolute_difference_in_changes_between_members_as_percent_of_their_mean_size": 17.0}, "r²SCAN against HSE06": {"on_each_member's_sign": {"agree": 4, "disagree": 0}, "on_each_pair's_order": {"agree": 6, "disagree": 0}, "mean_difference": -0.0725, "mean_absolute_difference_as_percent_of_the_mean_size": 9.9, "mean_absolute_difference_in_changes_between_members_as_percent_of_their_mean_size": 10.0}}}]}